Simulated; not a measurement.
{"molecule": "Si(nPr)Cl2", "what": "The cross section and rate for the ionisation of dichloro(propyl)silicon by electrons, with its polarisability, in the gas", "formula": "C3H7Cl2Si", "ligands": {"nPr": "propyl"}, "about": "Each species is calculated as one molecule in vacuum, in its lowest form found. Molecules are chosen to fill series, and some have never been made.", "series": ["The ions of SiCl2X, in the gas", "The ions of Si(nPr)X2, in the gas", "The ions of Si(nPr)Clₙ, in the gas"], "method": {"structure": "The lowest form found of the neutral, a doublet, from starts that the learned potential OrbMol-v2 proposed. It was relaxed in ωB97X-D3(BJ), in PySCF.", "cross_section": "The binary-encounter-Bethe (BEB) model of Kim and Rudd (Phys. Rev. A 50, 3954), a formula with no fitted constant, on the binding and kinetic energies of Hartree–Fock orbitals from PySCF 2.15.1. Those are in def2-TZVP. The level with the largest share (95%) of the orbital that ωB97X-D3(BJ)'s ion lacks is moved to ωB97M-V's vertical ionisation energy, as is any that lies above that, and the others keep Hartree–Fock's energies, which are often too deep. The rates depend strongly on those levels, so they're rougher than the peak. It's the total over all the ions that a collision gives, but leaves out excitation followed by autoionisation. Orbitals of like energies are listed together. Atoms beyond Ne have that basis uncontracted, and SBKJC core potentials, after Huo and Kim (Chem. Phys. Lett. 319, 576). Ionisation from those cores is left out.", "on_G₀W₀'s_levels": "The same sum, on ωB97X-D3(BJ)'s orbitals in that basis, with their binding energies from PySCF's G₀W₀ (density-fitted, by analytic continuation), and with no level moved. Each estimates a band of the photoelectron spectrum, without spin–orbit coupling, though beyond about 20 eV a real band often breaks up into satellites. Levels that DFT puts deeper than 40 eV only keep DFT's energies, and are marked so. A level's make-up is Löwdin's, in the free atoms' orbitals. Each spin has levels of its own, which only roughly stand for the ion's multiplets.", "dipole_and_polarisability": "ωB97M-V without its VV10 term, in PySCF, with all electrons in x2c-TZVPPall and diffuse functions. The polarisability is the electronic part alone, from the dipole in small static fields."}, "checks_against_measurements": ["On 13 measured peak cross sections of main-group molecules (etchants, CO2 and halides of Si, Ga, Ge and Sn), BEB on Hartree–Fock's levels is off by a mean of 1.54 Å² (20.6%), and it misses the limits that were set beforehand (20% in values, 50% in their differences, and 85% of those with the right sign). Its mean signed error is -9.8%, and its largest is 3.71 Å². Its differences between related molecules are 38% off, and 10 of the 11 that are clearly not zero have the right sign. On those 13, BEB on G₀W₀'s levels is off by 22.7%, and misses the limits too. On 7 more (alcohols, oxides of nitrogen and C2H2), which are too few to judge, the two are off by 12.5% and 20.6%, or 16.1% and 19.5% with a rough value for SiMe4.", "The rates, and the cross sections away from the peak, aren't checked.", "On 240 measured photoelectron bands up to 20 eV, of 50 small closed-shell molecules with no metal (matched in order), G₀W₀ is off by a mean of 0.24 eV (1.6%) and at most 1.0 eV, which passes the limit of 3% that was set beforehand. On 58 measured first bands of closed shells, many with heavy atoms, G₀W₀ is off by a mean of 0.15 eV (1.3%) and at most 0.5 eV, which passes the limit of 3% that was set beforehand. Radicals' aren't checked.", "On 16 measured polarisabilities (of hydrides, halides, three metallocenes and OsO4), ωB97M-V is off by a mean of 0.31 Å³ (3.6%), which passes the limit of 6% that was set beforehand, as do its trends. It had no case like this one, so this counts as unchecked."], "vertical_ionisation_energy_eV": {"ωB97M-V": 8.1, "PBE0-D3(BJ)": 8.22, "r²SCAN-D4": 8.18, "B2GP-PLYP-D3(BJ)": 8.17, "CCSD(T)": 8.22}, "Hartree–Fock_orbitals_[binding_eV,kinetic_eV,electrons]": [[9.4, 21.9, 1, "moved to the ionisation energy"], [11.9, 28.7, 1], [12.3, 27.8, 1], [12.5, 24.4, 3], [12.8, 25.2, 1], [13.2, 23.7, 1], [13.3, 27.6, 3], [13.4, 30.6, 1], [13.5, 27.2, 1], [13.8, 23.6, 1], [14.1, 21.3, 1], [14.5, 25.2, 2], [15.1, 28.0, 1], [15.3, 25.2, 3], [16.0, 25.7, 2], [17.5, 22.9, 2], [18.0, 19.0, 1], [18.8, 17.9, 1], [22.2, 32.5, 2], [25.6, 34.1, 2], [29.0, 33.6, 2], [29.6, 14.8, 2], [30.4, 13.8, 2], [305.7, 435.9, 6]], "BEB_cross_section_Å²": {"10 eV": 0.266, "12 eV": 0.528, "15 eV": 1.97, "20 eV": 5.93, "30 eV": 11.5, "50 eV": 16.1, "70 eV": 16.9, "100 eV": 16.3, "200 eV": 12.7, "500 eV": 7.28, "1000 eV": 4.37}, "its_peak": {"eV": 71, "Å²": 16.9}, "BEB_rate_coefficient_for_Maxwellian_electrons_m³_per_s": {"kT = 2 eV": {"value": 4.1e-16, "with_the_methods'_highest_and_lowest_ionisation_energies": [3.9e-16, 4.1e-16]}, "kT = 3 eV": {"value": 3.2e-15, "with_the_methods'_highest_and_lowest_ionisation_energies": [3.1e-15, 3.2e-15]}, "kT = 5 eV": {"value": 2.1e-14, "with_the_methods'_highest_and_lowest_ionisation_energies": [2.1e-14, 2.1e-14]}, "kT = 10 eV": {"value": 1.1e-13, "with_the_methods'_highest_and_lowest_ionisation_energies": [1.1e-13, 1.1e-13]}}, "on_G₀W₀'s_levels": {"G₀W₀_levels_[binding_eV,kinetic_eV,electrons,make-up]": [[8.6, 22.0, 1, "43% Si 3p, 24% Cl 3p"], [11.3, 29.0, 1, "43% C 2p, 41% Cl 3p"], [11.6, 28.4, 1, "48% Cl 3p, 36% C 2p"], [11.8, 24.9, 3, "92% Cl 3p"], [12.1, 26.1, 1, "69% Cl 3p"], [12.6, 26.0, 2, "63% Cl 3p, 22% C 2p"], [12.6, 26.8, 2, "39% H 1s, 36% C 2p"], [12.7, 30.5, 2, "56% C 2p, 31% H 1s"], [13.1, 22.3, 2, "67% Cl 3p"], [13.7, 26.0, 2, "45% Cl 3p, 29% C 2p"], [14.2, 27.9, 2, "62% C 2p"], [14.4, 24.3, 1, "36% C 2p, 31% Cl 3p"], [14.5, 23.9, 1, "41% Cl 3p, 30% C 2p"], [15.0, 26.1, 2, "58% C 2p, 21% H 1s"], [16.4, 23.1, 2, "65% C 2p, 27% H 1s"], [16.7, 18.9, 1, "40% Cl 3p, 22% Si 3s"], [17.2, 18.4, 1, "36% Cl 3p, 26% Si 3s"], [20.0, 33.2, 2, "34% H 1s, 33% C 2s"], [22.5, 34.8, 2, "48% C 2s, 28% H 1s"], [25.0, 15.0, 2, "86% Cl 3s"], [25.2, 34.4, 2, "60% C 2s, 23% H 1s"], [25.8, 13.7, 2, "74% Cl 3s"], [279.8, 435.5, 6, "99% C 1s", "DFT's"]], "BEB_cross_section_Å²": {"10 eV": 0.17, "12 eV": 0.487, "15 eV": 2.59, "20 eV": 7.13, "30 eV": 13.4, "50 eV": 18.1, "70 eV": 18.8, "100 eV": 18.0, "200 eV": 13.8, "500 eV": 7.9, "1000 eV": 4.73}, "its_peak": {"eV": 68, "Å²": 18.8}, "BEB_rate_coefficient_for_Maxwellian_electrons_m³_per_s": {"kT = 2 eV": 4.3e-16, "kT = 3 eV": 3.7e-15, "kT = 5 eV": 2.5e-14, "kT = 10 eV": 1.3e-13}, "agreement": "Its first level, at 8.59 eV, is 6% above ωB97M-V's vertical ionisation energy. Its peak is 11% above that on Hartree–Fock's levels, and its rate at kT = 3 eV is 15% above theirs."}, "in_ωB97M-V": {"dipole_moment_D": 2.15, "mean_polarisability_Å³": 14.2}, "atoms_in_ωB97X-D3(BJ)_Å": "Si 0.000 0.000 0.000; C 0.107 0.409 -4.223; C 0.528 0.531 -2.759; C -0.476 -0.130 -1.803; H 0.841 0.889 -4.890; H -0.870 0.888 -4.397; H 0.019 -0.648 -4.525; H 0.640 1.595 -2.491; H 1.521 0.073 -2.617; H -0.589 -1.204 -2.035; H -1.477 0.324 -1.910; Cl 0.159 1.985 0.519; Cl 1.838 -0.881 0.282", "run_times": ["ωB97X-D3(BJ) relaxations of a neutral species, with its vibrations, and its single points in four functionals and with spin–orbit coupling, and its ions at that structure, its Hartree–Fock orbitals and its dipole in small fields, in PySCF (13 atoms): 455 s on 8 vCPUs (AMD EPYC).", "ωB97X-D3(BJ) single points of a neutral and its cation, with the neutral's Hartree–Fock orbitals and G0W0 levels, in PySCF (13 atoms): 92 s on 4 vCPUs (AMD EPYC)."]}